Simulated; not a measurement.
{"material": "amorphous SiO₂/largely crystalline HfO₂ with an oxide layer of 50% Gd and 50% Ho", "family": "dipole layers between amorphous silica and largely crystalline hafnia", "design": {"dopant": "Ho", "codopant": "Gd", "share": 50}, "added_cations_1e14_per_cm2": {"Gd": 3.63, "Ho": 3.63}, "method": "Learned potentials made this structure. NEP89 quenched the two films, and PET-MAD relaxed them, and then, with every mass set to 25 u, melted the middle of the stack at 5000 K, held it at 3200 K for 4.5 ps, cooled it to 1400 K in 9 ps and then to 100 K, and relaxed it. r²SCAN in VASP at 420 eV (PAW, Γ point, dipole correction) then relaxed it for up to 12 steps, towards 0.12 eV/Å. Atoms tagged 0 stayed where the potentials put them, and those tagged 2 moved as one body. A threshold shift is the vacuum step of a blank, which is the same stack with a layer of HfO₂, less this stack's. The learned potential is poor for open 4f shells, so it melted Y in place of Gd, and only the DFT relaxation tells the two apart. There Gd is trivalent, with its 4f electrons held in the core, so their levels are left out of the gap. The learned potential is poor for open 4f shells, so it melted Y in place of Ho, and only the DFT relaxation tells the two apart. There Ho is trivalent, with its 4f electrons held in the core, so their levels are left out of the gap. Our DFT code has no PAW file of Eu, Gd or Yb with 4f in the core, so VASP calculated these cells. The undoped ones are our DFT code's.", "check_against_measurements": "This method missed its check: for six elements, differences between mean shifts were 0.32 V off, where 0.25 was allowed and predicting no change gives 0.44. That supports a large change's direction, and not its size. The other quantities are unchecked. Measured with Gd alone, in other stacks: about −0.35 V from a cap of unknown dose, though +0.11 V without the gate's silicon overlayer (Caraveo-Frescas et al., Applied Physics Letters, 2012). No measured shift was compared for Ho.", "limits": "There is no silicon channel, gate metal or fixed charge, and the layer was put at the interface by hand. The potentials have no explicit long-range electrostatics. PET-MAD's energies favour large dipoles more than r²SCAN's do, so it probably exaggerates differences between layers. The slab's free faces can set its gap. The melt's height is fixed by an assumed volume for each oxide, which the added thickness mostly repeats.", "note": "This is one small glass. Its step scatters from glass to glass by 0.6 to 1.2 V, depending on the layer, so only the mean of many is a prediction. A state's shares are of its weight inside VASP's PAW spheres, and another division would give other shares.", "caution": "Some of these results are doubtful; see the notes after them.", "zero_of_the_shifts": "The blank only adds HfO₂ to HfO₂, which should shift nothing, yet its vacuum step lies 0.26 ± 0.05 V from that of the stack with no layer, for an unknown cause. So the zero of these shifts is unsure by about that much, and those from the blank were mostly more negative than the measured ones.", "threshold_shift_of_all_cells_V": {"mean": -0.358, "standard_error": 0.07, "cells": 127, "mean_from_the_stack_with_no_layer": -0.099}, "r2SCAN": {"vacuum_step_hafnia_less_silica_eV": -0.063, "slab_gap_eV": 3.609, "highest_filled_state_shares": {"Si": 0.0, "O": 0.94, "Hf": 0.06, "Ho": 0.0, "Gd": 0.0}, "lowest_empty_state_shares": {"Si": 0.33, "O": 0.51, "Hf": 0.04, "Ho": 0.06, "Gd": 0.06}, "threshold_shift_V": -1.869, "largest_force_left_eV_per_angstrom": 0.094, "dopants": {"Gd": {"effective_coordination_number": 5.45, "oxygen_bond_angstrom": 2.306, "share_of_its_oxygens_on_Si": 0.45, "share_of_its_oxygens_on_Hf": 0.6}, "Ho": {"effective_coordination_number": 5.15, "oxygen_bond_angstrom": 2.233, "share_of_its_oxygens_on_Si": 0.4, "share_of_its_oxygens_on_Hf": 0.47}}, "Si_O_Si_bridges": 41, "oxygens_on_one_Si": 13, "O_O_bonds": 0}, "structure_from_the_learned_potentials": {"cell_angstrom": [10.5, 10.5, 29.0], "elements": "Si O O O O Si Si O O O Si O Si O O Si Si O Si Si O O O O O O O Si O O Si O O O O O O O Si O Si Si O O Si O Si O O O O Si O O O O Si O O O Si O O Si O O Si O O Si Si Si O Hf Hf O O O O O O O O Hf O Hf O O O O O Hf O Hf O Hf O O O O O Hf Hf O O Hf Hf O O O O O Hf Hf O O O O Hf Hf O O O O Hf Hf O O O O Hf Hf O O Hf Hf O Hf Hf O O O Hf O O O O O O Ho Ho O O Gd O O Gd Ho O O Ho Gd O Gd", "tags": "00000101101101110010101010110010110000110110010101101101111000011010010022122212111111222121212112212111221211122211112212211211122222211221221111111111111111111111", "positions_angstrom": [[2.89, 8.423, 5.73], [7.888, 6.806, 6.078], [8.286, 2.009, 7.056], [9.665, 8.575, 5.582], [4.387, 8.602, 5.154], [7.924, 2.784, 11.039], [6.776, 9.222, 8.611], [4.092, 3.079, 9.876], [0.454, 4.556, 13.045], [8.072, 8.752, 7.747], [0.986, 9.982, 13.77], [10.39, 5.67, 10.605], [1.938, 3.24, 6.796], [7.522, 10.215, 9.707], [8.575, 6.822, 13.497], [8.988, 5.396, 9.854], [1.843, 8.073, 8.271], [3.144, 2.26, 6.317], [8.02, 8.228, 12.998], [1.388, 6.0, 6.271], [3.525, 4.519, 15.027], [4.971, 0.527, 5.564], [3.813, 8.432, 11.662], [1.742, 9.541, 5.372], [8.69, 3.804, 10.056], [8.966, 5.626, 8.266], [7.914, 6.378, 10.528], [4.898, 1.612, 13.769], [0.643, 9.047, 7.729], [0.4, 2.81, 6.492], [0.174, 1.159, 10.084], [2.182, 4.626, 6.034], [5.43, 5.834, 11.197], [7.858, 3.327, 12.511], [7.006, 9.18, 5.319], [5.868, 2.868, 6.009], [1.496, 6.551, 7.803], [10.315, 5.756, 5.974], [2.264, 8.165, 11.477], [6.146, 8.02, 9.525], [8.16, 8.385, 6.153], [8.772, 10.233, 10.735], [6.519, 2.212, 10.435], [10.125, 0.452, 6.102], [8.85, 5.644, 6.642], [1.534, 1.918, 10.439], [0.329, 9.528, 6.192], [1.944, 8.195, 9.863], [4.987, 1.571, 8.068], [10.353, 10.094, 10.329], [1.811, 6.694, 12.081], [9.874, 1.693, 7.074], [1.476, 9.283, 12.374], [6.622, 7.977, 12.108], [2.157, 7.042, 5.294], [8.695, 9.337, 12.024], [6.416, 6.996, 10.771], [2.138, 4.368, 10.97], [0.871, 1.079, 13.663], [5.635, 9.435, 7.484], [4.702, 1.822, 6.475], [6.578, 3.609, 8.37], [3.113, 8.473, 7.346], [1.025, 5.316, 11.723], [1.857, 9.415, 15.108], [1.97, 3.516, 8.381], [2.47, 3.226, 9.899], [10.328, 1.296, 8.558], [8.047, 4.34, 6.178], [5.519, 2.644, 9.21], [7.188, 3.207, 6.9], [5.518, 9.542, 5.871], [3.484, 2.176, 22.018], [10.483, 0.706, 23.411], [1.579, 7.357, 18.636], [6.979, 2.176, 22.023], [5.228, 4.663, 23.788], [5.234, 7.104, 23.839], [3.321, 8.852, 17.944], [5.235, 9.913, 23.784], [3.803, 0.973, 18.312], [5.399, 1.855, 15.388], [8.932, 8.774, 20.1], [3.364, 10.04, 19.652], [5.285, 5.951, 19.794], [0.117, 4.647, 19.718], [10.48, 4.704, 21.831], [10.478, 7.427, 22.026], [10.489, 9.955, 21.827], [9.382, 1.125, 18.774], [1.736, 9.91, 23.782], [5.112, 7.499, 18.561], [3.481, 4.704, 21.832], [3.562, 4.865, 19.725], [10.481, 2.178, 22.025], [6.915, 4.436, 19.723], [1.7, 8.766, 20.125], [3.482, 7.425, 22.028], [8.729, 4.663, 23.787], [1.765, 5.928, 20.06], [6.986, 7.423, 22.02], [0.054, 8.416, 15.997], [8.609, 7.642, 18.474], [8.901, 7.393, 16.368], [1.736, 1.852, 23.834], [3.484, 0.706, 23.409], [6.844, 0.234, 15.245], [8.728, 7.108, 23.846], [5.34, 6.106, 16.876], [4.768, 7.111, 14.299], [0.281, 3.404, 18.1], [3.488, 9.95, 21.828], [6.982, 5.957, 23.415], [8.73, 3.293, 22.313], [5.175, 3.474, 20.212], [4.958, 8.8, 20.091], [3.3, 6.392, 18.217], [8.794, 3.699, 20.158], [6.981, 0.708, 23.414], [8.731, 8.543, 22.311], [1.982, 1.807, 16.402], [1.729, 4.66, 23.787], [8.736, 9.916, 23.779], [7.73, 6.107, 19.164], [2.166, 2.33, 18.334], [1.731, 8.541, 22.311], [1.329, 7.019, 16.485], [9.723, 3.367, 15.526], [3.581, 3.748, 18.0], [5.229, 1.856, 23.841], [5.231, 3.296, 22.313], [5.235, 8.541, 22.312], [1.725, 7.102, 23.84], [6.982, 9.953, 21.83], [10.477, 5.956, 23.416], [8.982, 2.531, 17.373], [7.223, 3.5, 17.807], [1.732, 3.294, 22.311], [3.479, 5.955, 23.418], [0.053, 9.005, 17.944], [8.73, 1.856, 23.84], [6.983, 4.701, 21.832], [10.349, 10.232, 19.681], [8.266, 1.021, 16.28], [7.352, 8.967, 14.289], [6.792, 8.211, 17.714], [1.854, 3.451, 20.145], [10.272, 6.359, 18.676], [10.073, 9.272, 14.247], [8.753, 4.625, 13.968], [3.349, 6.447, 15.867], [3.715, 0.516, 13.929], [1.612, 0.758, 19.568], [4.896, 9.073, 13.314], [6.192, 0.656, 13.335], [4.624, 2.923, 12.954], [3.445, 0.075, 16.247], [6.767, 7.138, 15.621], [6.656, 4.927, 14.768], [9.073, 1.448, 10.93], [4.997, 5.033, 13.194], [5.338, 3.87, 16.475], [5.345, 9.559, 15.756], [1.247, 2.908, 14.666]]}, "structure_after_r2SCAN": {"cell_angstrom": [10.5, 10.5, 29.0], "elements": "Si O O O O Si Si O O O Si O Si O O Si Si O Si Si O O O O O O O Si O O Si O O O O O O O Si O Si Si O O Si O Si O O O O Si O O O O Si O O O Si O O Si O O Si O O Si Si Si O Hf Hf O O O O O O O O Hf O Hf O O O O O Hf O Hf O Hf O O O O O Hf Hf O O Hf Hf O O O O O Hf Hf O O O O Hf Hf O O O O Hf Hf O O O O Hf Hf O O Hf Hf O Hf Hf O O O Hf O O O O O O Ho Ho O O Gd O O Gd Ho O O Ho Gd O Gd", "tags": "00000101101101110010101010110010110000110110010101101101111000011010010022122212111111222121212112212111221211122211112212211211122222211221221111111111111111111111", "positions_angstrom": [[2.89, 8.423, 5.73], [7.888, 6.806, 6.078], [8.286, 2.009, 7.056], [9.665, 8.575, 5.582], [4.387, 8.602, 5.154], [7.942, 2.769, 11.031], [6.776, 9.222, 8.611], [4.093, 3.084, 9.864], [0.379, 4.61, 12.961], [8.072, 8.752, 7.747], [0.955, 10.06, 13.662], [10.394, 5.708, 10.53], [1.938, 3.24, 6.796], [7.517, 10.25, 9.665], [8.6, 6.838, 13.454], [8.979, 5.377, 9.843], [1.843, 8.073, 8.271], [3.144, 2.26, 6.317], [8.012, 8.226, 12.958], [1.388, 6.0, 6.271], [3.476, 4.55, 14.868], [4.971, 0.527, 5.564], [3.823, 8.384, 11.591], [1.742, 9.541, 5.372], [8.725, 3.777, 10.041], [8.966, 5.626, 8.266], [7.87, 6.306, 10.524], [4.924, 1.67, 13.637], [0.643, 9.047, 7.729], [0.4, 2.81, 6.492], [0.186, 1.16, 10.085], [2.182, 4.626, 6.034], [5.363, 5.818, 11.132], [7.892, 3.314, 12.5], [7.006, 9.18, 5.319], [5.868, 2.868, 6.009], [1.496, 6.551, 7.803], [10.315, 5.756, 5.974], [2.264, 8.177, 11.445], [6.168, 8.013, 9.517], [8.16, 8.385, 6.153], [8.773, 10.234, 10.688], [6.533, 2.205, 10.422], [10.125, 0.452, 6.102], [8.85, 5.644, 6.642], [1.546, 1.925, 10.426], [0.329, 9.528, 6.192], [1.929, 8.205, 9.845], [4.987, 1.571, 8.068], [10.357, 10.09, 10.299], [1.77, 6.728, 12.057], [9.874, 1.693, 7.074], [1.502, 9.327, 12.307], [6.602, 7.917, 12.098], [2.157, 7.042, 5.294], [8.65, 9.297, 11.93], [6.386, 6.961, 10.753], [2.123, 4.395, 10.949], [0.816, 1.149, 13.506], [5.635, 9.435, 7.484], [4.702, 1.822, 6.475], [6.578, 3.609, 8.37], [3.113, 8.473, 7.346], [0.999, 5.356, 11.669], [1.82, 9.527, 15.0], [1.97, 3.516, 8.381], [2.474, 3.238, 9.901], [10.328, 1.296, 8.558], [8.047, 4.34, 6.178], [5.522, 2.645, 9.215], [7.188, 3.207, 6.9], [5.518, 9.542, 5.871], [3.484, 2.342, 21.843], [10.484, 0.872, 23.236], [1.583, 7.51, 18.502], [6.98, 2.342, 21.848], [5.229, 4.829, 23.613], [5.235, 7.27, 23.664], [3.302, 9.011, 17.831], [5.236, 10.079, 23.609], [3.812, 1.153, 18.202], [5.389, 1.89, 15.264], [8.934, 8.926, 19.934], [3.37, 10.198, 19.507], [5.275, 6.116, 19.692], [0.12, 4.802, 19.566], [10.481, 4.87, 21.656], [10.478, 7.593, 21.851], [10.489, 10.121, 21.652], [9.413, 1.236, 18.623], [1.736, 10.076, 23.607], [5.124, 7.639, 18.443], [3.481, 4.87, 21.658], [3.562, 5.026, 19.579], [10.482, 2.344, 21.85], [6.914, 4.611, 19.587], [1.693, 8.923, 19.971], [3.482, 7.591, 21.853], [8.73, 4.829, 23.612], [1.765, 6.076, 19.893], [6.986, 7.589, 21.845], [0.065, 8.478, 15.867], [8.609, 7.787, 18.323], [8.908, 7.478, 16.254], [1.736, 2.018, 23.66], [3.485, 0.872, 23.234], [6.84, 0.286, 15.152], [8.728, 7.274, 23.671], [5.344, 6.153, 16.797], [4.734, 7.141, 14.278], [0.273, 3.544, 17.974], [3.488, 10.116, 21.653], [6.982, 6.123, 23.24], [8.73, 3.459, 22.138], [5.172, 3.644, 20.025], [4.965, 8.955, 19.93], [3.326, 6.567, 18.114], [8.795, 3.883, 19.993], [6.981, 0.874, 23.239], [8.732, 8.709, 22.136], [1.941, 1.917, 16.31], [1.73, 4.826, 23.612], [8.736, 10.082, 23.604], [7.675, 6.275, 18.962], [2.141, 2.476, 18.217], [1.731, 8.707, 22.136], [1.364, 7.118, 16.37], [9.72, 3.464, 15.441], [3.516, 3.928, 17.839], [5.23, 2.022, 23.666], [5.231, 3.461, 22.138], [5.235, 8.707, 22.137], [1.726, 7.268, 23.666], [6.983, 10.119, 21.655], [10.477, 6.122, 23.241], [8.977, 2.652, 17.276], [7.242, 3.632, 17.697], [1.733, 3.46, 22.136], [3.479, 6.121, 23.243], [0.068, 9.129, 17.778], [8.73, 2.022, 23.665], [6.983, 4.867, 21.657], [10.376, 10.346, 19.53], [8.197, 1.177, 16.177], [7.33, 8.995, 14.22], [6.788, 8.337, 17.539], [1.856, 3.611, 19.992], [10.257, 6.526, 18.571], [10.043, 9.34, 14.131], [8.723, 4.656, 13.92], [3.354, 6.42, 15.816], [3.706, 0.609, 13.769], [1.616, 0.896, 19.412], [4.879, 9.109, 13.264], [6.214, 0.693, 13.231], [4.707, 2.999, 12.828], [3.433, 0.182, 16.141], [6.76, 7.169, 15.55], [6.638, 4.986, 14.669], [9.078, 1.438, 10.92], [4.973, 5.088, 13.165], [5.357, 3.877, 16.433], [5.33, 9.635, 15.644], [1.256, 2.999, 14.54]]}, "notes_on_the_results": {"known_limit": "Where our DFT code holds a lanthanide's 4f shell in the core, it uses pslibrary's PAW files with an added f projector. That projector was set by agreement with VASP, so a repeat in VASP isn't wholly independent. "}, "run_times": ["melt and quench of 2 cells with the learned potential PET-MAD, 64 runs (164 atoms): 2,110 to 5,670 s each on 4 vCPUs (AMD EPYC, Intel Xeon).", "r²SCAN relaxation in VASP, 128 runs (164 atoms): 1,532 to 10,243 s each on 16 vCPUs (AMD EPYC, Intel Xeon).", "HSE06 single point in VASP, 4 runs (164 atoms): 1,679 to 2,540 s each on 16 vCPUs (AMD EPYC, Intel Xeon)."]}